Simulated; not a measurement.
{"formula": "ZnC4N2H4I2", "space_group": "P2_1/m", "property": "spin–orbit splittings at the band edges", "method": {"name": "r²SCAN with spin–orbit coupling", "program": "dft", "known_error": "In our tests on 11 semiconductors with no atom heavier than tellurium, r²SCAN's split-off energies were typically 5% under the measured ones (in Carrier and Wei, arXiv:cond-mat/0403409), while its gaps are usually too narrow, and its spin splittings have had only one test against measurement (Sakano et al., arXiv:1205.3005)."}, "notes": ["The bands, and so the gap, were made self-consistent with spin–orbit coupling, with no atom moved.", "The crystal has an inversion, which with time reversal keeps every level twofold, so no band's spins are split.", "Coordinates of k are in the reciprocal axes of the conventional cell.", "The remaining notes are on the crystal's structure and ground state.", "The gap in r²SCAN+rVV10 is typically 20 to 30% too narrow, by our tests.", "With spin–orbit coupling a gap in r²SCAN+rVV10 is usually too narrow, so it needn't be nearer the real one than the gap without."], "values": {"r²SCAN_gap_without_the_coupling_eV": 1.94, "r²SCAN_gap_with_the_coupling_eV": 1.8, "valence_top_at": "near k = (0.38, 0.04, −0.37)", "conduction_bottom_at": "zone-boundary point k = (0.5, 0, −0.5)", "valence_spin_splitting_meV": 0, "valence_spin_splitting_coefficient_α_eV_Å": 0, "conduction_spin_splitting_meV": 0, "conduction_spin_splitting_coefficient_α_eV_Å": 0}, "structure": {"cell": {"a": 6.286, "b": 9.762, "c": 7.397, "beta": 110.07}, "sites": [["Zn", "2e", 0.1392, 0.25, 0.0526], ["C", "4f", 0.3063, 0.029, 0.8572], ["C", "4f", 0.4577, 0.566, 0.8325], ["N", "4f", 0.3498, 0.0947, 0.0244], ["H", "4f", 0.1493, 0.0528, 0.7424], ["H", "4f", 0.4248, 0.618, 0.696], ["I", "2e", 0.1324, 0.25, 0.3921], ["I", "2e", 0.7722, 0.25, 0.7707]], "relaxed_in": "r²SCAN+rVV10", "starting_structure": "a measured one from the Crystallography Open Database"}, "ground_state": {"method": "r²SCAN+rVV10", "program": "dft", "energy_above_hull_meV_per_atom": 201, "magnetic_order": "none"}, "notes_on_the_results": {"notes": ["Without the coupling, neither edge is a threefold level that lies clear of the other bands, so no split-off energy is given."]}, "run_times": {"this_property": ["r²SCAN single point (26 atoms, 24 k-points): 14 s on 4 vCPUs (AMD EPYC).", "r²SCAN single point (26 atoms, 108 k-points): 17 s on 16 vCPUs (AMD EPYC).", "r²SCAN single point with band energies (26 atoms, 24 k-points, bands at 88 k-points): 14 s on 16 vCPUs (AMD EPYC).", "r²SCAN single point with band energies (26 atoms, 24 k-points, bands at 5 k-points): 15 s on 4 vCPUs (AMD EPYC).", "r²SCAN+SOC single point with band energies (26 atoms, 24 k-points, with a search for the band edges over many further k-points): 22 s on 16 vCPUs (AMD EPYC).", "Together these used 16 vCPU-minutes."]}}